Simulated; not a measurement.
{"formula": "Sc3Rh2Pd", "space_group": "P4/mmm", "property": "Bader charges", "method": {"name": "r²SCAN, with Bader's analysis of the density", "program": "our DFT code", "known_error": "In our tests on over 100 crystals, our DFT code's and VASP's mean charges of an element differed by 0.01 e in the median, and by about 0.3 e at most, in perchlorates, where our DFT code's match a calculation with all the electrons."}, "notes": ["A Bader charge is not an oxidation state: in a salt it's usually smaller, and in an alloy it also counts how the atoms share the space.", "Our own script averages the atoms' charges, and gives any maximum of the density on a bond between two like atoms of a non-metal or metalloid to those atoms.", "Electrons between the atoms, as in an electride, count as an atom's unless the density has a maximum there."], "structure": {"cell": {"a": 3.197, "c": 9.973}, "sites": [["Sc", "1a", 0, 0, 0], ["Sc", "2g", 0, 0, 0.3269], ["Rh", "2h", 0.5, 0.5, 0.1655], ["Pd", "1d", 0.5, 0.5, 0.5]], "relaxed_in": "r²SCAN", "starting_structure": "a calculated one from the Alexandria database"}, "values": {"mean_charges_e": {"Sc": 1.58, "Rh": -1.64, "Pd": -1.46}, "mean_basin_volumes_Å3": {"Sc": 10.4, "Rh": 23.6, "Pd": 23.7}}, "ground_state": {"method": "r²SCAN", "program": "our DFT code", "energy_above_hull_meV_per_atom": 6, "magnetic_order": "none"}, "run_times": {"this_property": ["Our DFT code, r²SCAN single point with Bader charges (6 atoms, 864 k-points): 14 s on 4 vCPUs (AMD EPYC)."]}}